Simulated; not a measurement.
{"title": "W dissolved in MoP", "series": ["Guests in MoP, between the sites", "Guests in MoP, on the Mo site", "W in conducting borides, oxides and phosphides, between the sites", "W in conducting borides, oxides and phosphides, on a metal's site"], "method": "Plane-wave PAW DFT in our DFT code, in a neutral periodic cell of the ideal crystal, of fixed size, at 0 K, with no zero-point energy or spin–orbit coupling. The learned potential PET-OMat-S 1.0 proposed starting structures, and gives none of the values. r²SCAN relaxed them with quicker settings: a 2×2×2 k-mesh, a smearing of 0.2 eV, coarser grids, larger cores for a host's late metals, and plane waves that fade out around 390 eV. r²SCAN's energies are single points at those structures, on a 5×5×5 mesh (interpolated from a coarser one) with that cutoff at 450 eV and a search for lower electronic and magnetic states, and are extrapolated from a smearing of 0.1 eV to none. PBEsol, RPBE and optB86b-vdW gave single points on the coarse mesh, with spin only where r²SCAN has moments and with those structures stretched to each one's own lattice, and take r²SCAN's correction for the mesh.", "definitions": "A solution energy is that of putting one guest atom in the crystal, and is positive where that costs energy. The guest comes from body-centred cubic W. A removed host atom goes to a reservoir at either of two limits. Each is where the host meets that pure element (body-centred cubic Mo; black P) or, if that comes first, where the other element's vacancies cost nothing. Each method has its own limits, which are named as in r²SCAN. These are outer bounds, which ignore antisites, the host's other compounds and any that the guest would form. A relaxation volume is by how much the defect would swell the crystal at a fixed shape (which the bulk modulus also assumes), from the cell's pressure. The strain energy is roughly what that swelling would take off the solution energy, and hasn't been taken off. A route's highest saddle includes the making of any vacancy, and so is its activation energy in equilibrium, along its easiest direction. Routes and sites that aren't listed aren't compared, and may be lower.", "known_errors": "These solution energies haven't been checked against measurements. Interstitials' barriers in compounds haven't been checked against measurements. In compounds, activation energies were on average 51% off the measured ones, and 9 of 10 were too high. That misses our mark for the values. In tests, a final mesh 1.6 times as dense moved 9 solution energies by 0.03 eV on average (0.9% of their size, and 0.06 eV at most). Cells of twice the size moved 15 solution energies by 0.05 eV on average (1.4% of their size, and 0.19 eV at most). VASP in our DFT code's place moved 9 solution energies by 0.01 eV on average (0.3% of their size, and 0.03 eV at most).", "doubts": ["Some of these results are doubtful; see the notes after them."], "host": {"name": "MoP", "structure": "WC type", "space_group": "P-6m2 (187)", "r²SCAN lattice constants, Å": [3.236, 3.236, 3.181], "r²SCAN bulk modulus, GPa": 233, "supercell": "128 sites, at least 12.73 Å from their images", "formation energy, eV per atom": {"r²SCAN": -0.71, "PBEsol": -0.76, "RPBE": -0.63, "optB86b-vdW": -0.69}, "r²SCAN mean Bader charges, e": {"Mo": 0.81, "P": -0.81}, "r²SCAN chemical potentials, in eV from the pure elements'": {"Mo-rich": {"Mo": 0.0, "P": -1.41}, "P-rich": {"Mo": -1.41, "P": 0.0}}}, "sites": {"on the Mo site": {"solution energy, eV": {"against pure Mo": {"r²SCAN": 0.53, "PBEsol": 0.5, "RPBE": 0.51, "optB86b-vdW": 0.5}, "Mo-rich": {"r²SCAN": 0.53, "PBEsol": 0.5, "RPBE": 0.51, "optB86b-vdW": 0.5}, "P-rich": {"r²SCAN": -0.88, "PBEsol": -1.02, "RPBE": -0.75, "optB86b-vdW": -0.88}}, "agreement": "r²SCAN, PBEsol, RPBE and optB86b-vdW put its value against pure Mo from 0.50 to 0.53 eV, a spread of 6% of r²SCAN's value.", "in r²SCAN": {"guest's nearest atoms' distances, Å": {"P": [2.45, 2.45, 2.45, 2.45, 2.45, 2.45], "Mo": [3.18, 3.18]}, "guest's Bader charge, e": 0.91, "guest's Bader volume, Å³": 14.2, "guest's moment, μB": 0.0, "relaxation volume, Å³": 0.1, "those distances in the perfect crystal, Å": {"P": [2.45, 2.45, 2.45, 2.45, 2.45, 2.45], "Mo": [3.18, 3.18]}, "guest's distance from the site, Å": 0.0, "largest move of a host atom, Å": 0.0, "strain energy of the fixed cell, eV": 0.0, "atoms around the guest (x y z from it, Å)": "P 1.62 -0.93 1.59; P 1.62 -0.93 -1.59; P 0.00 1.87 1.59; P -1.62 -0.93 1.59; P -1.62 -0.93 -1.59; P 0.00 1.87 -1.59; Mo 0.00 0.00 -3.18; Mo 0.00 0.00 3.18; Mo -1.62 2.80 0.00; Mo -3.23 0.00 0.00; Mo -1.61 -2.80 0.00; Mo 1.62 2.80 0.00; Mo 1.62 -2.80 0.00; Mo 3.24 0.00 0.00"}}, "added, as an interstitial": {"solution energy, eV": {"r²SCAN": 8.09, "PBEsol": 8.13, "RPBE": 7.66, "optB86b-vdW": 7.9}, "agreement": "r²SCAN, PBEsol, RPBE and optB86b-vdW put it from 7.66 to 8.13 eV, a spread of 6% of r²SCAN's value.", "in r²SCAN": {"form": "The guest is on a site of Mo, 0.15 Å from its centre. Empty or shared site: P (2.6 Å from the guest). An atom of P (2.4 Å from the guest) lies off the sites, 2.14 Å from an atom of Mo. An atom of Mo (2.9 Å from the guest) lies off the sites, 2.14 Å from an atom of P.", "guest's nearest atoms' distances, Å": {"P": [2.42, 2.42, 2.45, 2.45, 2.51, 2.53], "Mo": [2.87, 3.11]}, "guest's Bader charge, e": 0.92, "guest's Bader volume, Å³": 14.0, "guest's moment, μB": 0.0, "relaxation volume, Å³": 25.5, "atoms around the guest (x y z from it, Å)": "P -0.11 1.81 1.60; P 1.52 -1.03 1.57; P -2.06 -0.85 -1.01; P -0.08 1.87 -1.59; P 1.66 -0.96 -1.62; P -1.75 -1.02 1.52; Mo -0.54 -1.72 -2.24; Mo 1.52 2.71 0.00; Mo -0.11 -0.10 3.15; Mo 3.16 -0.07 -0.01; Mo -1.74 2.72 0.00; Mo 1.49 -2.89 -0.06; Mo 0.15 0.22 -3.35", "strain energy of the fixed cell, eV": 0.26}}}, "compared": {"Mo-rich": {"lowest of these sites": {"r²SCAN": "Mo site", "PBEsol": "Mo site", "RPBE": "Mo site", "optB86b-vdW": "Mo site"}, "each route's highest saddle over the guest on its lowest site, eV": {"as an interstitial": {"r²SCAN": 8.16, "PBEsol": 8.12, "RPBE": 7.77, "optB86b-vdW": 8.04}, "by Mo vacancies": {"r²SCAN": 6.62, "PBEsol": 6.79, "RPBE": 6.17, "optB86b-vdW": 6.45}}, "lowest of these routes": {"r²SCAN": "by Mo vacancies", "PBEsol": "by Mo vacancies", "RPBE": "by Mo vacancies", "optB86b-vdW": "by Mo vacancies"}}, "P-rich": {"lowest of these sites": {"r²SCAN": "Mo site", "PBEsol": "Mo site", "RPBE": "Mo site", "optB86b-vdW": "Mo site"}, "each route's highest saddle over the guest on its lowest site, eV": {"as an interstitial": {"r²SCAN": 9.57, "PBEsol": 9.64, "RPBE": 9.03, "optB86b-vdW": 9.41}, "by Mo vacancies": {"r²SCAN": 5.21, "PBEsol": 5.27, "RPBE": 4.91, "optB86b-vdW": 5.08}}, "lowest of these routes": {"r²SCAN": "by Mo vacancies", "PBEsol": "by Mo vacancies", "RPBE": "by Mo vacancies", "optB86b-vdW": "by Mo vacancies"}}}, "notes_on_the_results": {"doubts": ["The route as an interstitial has doubts, which its own record lists.", "The route by Mo vacancies has doubts, which its own record lists."]}, "run_times": ["r²SCAN relaxation of the perfect supercell, in our DFT code (128 atoms): 72 s on 16 vCPUs (AMD EPYC).", "r²SCAN single points at the full cutoff, on the fine mesh with a search for lower electronic states, and on the coarse mesh, in our DFT code (128 atoms): 1,116 s on 16 vCPUs (Intel Xeon).", "single points in PBEsol, RPBE, optB86b-vdW, in our DFT code, 3 runs (128 to 129 atoms): 131 to 2,406 s each on 8 vCPUs (AMD EPYC, AMD EPYC 9755).", "relaxations of a reference crystal or molecule in each functional, in our DFT code, 8 runs (1 to 8 atoms): 5 to 62 s each on 8 vCPUs (AMD EPYC).", "a search for single sites' forms with the learned potential PET-OMat-S 1.0, which only proposes structures (128 atoms): 33 s on 4 vCPUs (AMD EPYC).", "r²SCAN relaxations of one site, in our DFT code (128 atoms): 428 s on 8 vCPUs (Intel Xeon).", "r²SCAN single points at the full cutoff, on the fine mesh with a search for lower electronic states, and on the coarse mesh, in our DFT code, 9 runs (128 to 129 atoms): 394 to 691 s each on 32 vCPUs (AMD EPYC, AMD EPYC 9755).", "a search for forms and paths with the learned potential PET-OMat-S 1.0, which only proposes structures, 2 runs (129 atoms): 663 to 2,056 s each on 8 vCPUs (AMD EPYC, Intel Xeon).", "a stretch of the search for the lowest path, which is many r²SCAN relaxations and elastic bands, in our DFT code, 11 runs (129 atoms): 639 to 6,240 s each on 16 vCPUs (AMD EPYC, AMD EPYC 9755, Intel Xeon).", "single points in HSE06, in our DFT code (129 atoms): 70 s on one H100."]}